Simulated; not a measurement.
{"series": "Planar faults in wurtzite InAs", "what_changes": "the fault or slip", "about": "These values are gathered from the members' own records, and the series may have further members that aren't given here. A pair of members is compared in the methods that have both. The methods disagree on it if two put it in opposite orders, each by more than any stated margin, and it's otherwise too close to tell if one is within that margin. Signs are counted likewise. A percentage is null where the mean size is within the margin. Agreement between methods doesn't show that they're right.", "quantities": [{"quantity": "the fault's energy, in mJ/m²", "methods_and_checks": [{"for": ["I1 stacking fault on (0 0 0 1)", "I2 stacking fault on (0 0 0 1)", "I3 (T2) stacking fault on (0 0 0 1)", "extrinsic stacking fault on (0 0 0 1)", "inclusion of four cubically stacked layers on (0 0 0 1)"], "about": "r²SCAN relaxed a member in the DFT code, with plane waves and PAW, and any other functional is a single point on that structure, scaled to its own volume but for HSE06 and TASK. Against measured intrinsic, I2 and single Shockley faults in 20 semiconductors, the median error was 10% (6 mJ/m²) in r²SCAN, 11% in HSE06, 18% in PBEsol and 29% in LDA. r²SCAN missed by a factor of 1.7 to 4.6 in ZnO, where it was low, and in GaN, InN, BeO, ZnS and ZnSe, where it was high. Other stackings' energies weren't checked."}, {"for": ["inversion domain boundary of Holt's type on (1 0 -1 0)", "inversion domain boundary of the type IDB* on (1 0 -1 0)", "inversion domain boundary of the type IDB* on (1 1 -2 0)", "prismatic stacking fault on (1 1 -2 0), with a shift of 1/2[1 -1 0 1]"], "about": "r²SCAN relaxed a member in the DFT code, with plane waves and PAW, and any other functional is a single point on that structure, scaled to its own volume but for HSE06 and TASK. Boundaries of this sort haven't been checked against measurements."}], "members": [{"member": "I1 stacking fault on (0 0 0 1)", "r2SCAN": -15.2, "HSE06": -13.8, "PBEsol": -16.2, "LDA": -18.2}, {"member": "I2 stacking fault on (0 0 0 1)", "r2SCAN": -29.7, "HSE06": -27.2, "PBEsol": -32.0, "LDA": -35.7}, {"member": "I3 (T2) stacking fault on (0 0 0 1)", "r2SCAN": -30.2, "HSE06": -27.6, "PBEsol": -32.4, "LDA": -36.3}, {"member": "extrinsic stacking fault on (0 0 0 1)", "r2SCAN": -44.7, "HSE06": -40.5, "PBEsol": -47.9, "LDA": -53.4}, {"member": "inclusion of four cubically stacked layers on (0 0 0 1)", "r2SCAN": -59.1, "HSE06": -53.7, "PBEsol": -63.4, "LDA": -70.7}, {"member": "inversion domain boundary of Holt's type on (1 0 -1 0)", "note": "In HSE06 the DFT code warned of gap_may_close. That is a numerical caution on a cell with little or no gap, and not a finding.", "r2SCAN": 425.0, "HSE06": 417.0, "PBEsol": 352.0, "LDA": 358.0}, {"member": "inversion domain boundary of the type IDB* on (1 0 -1 0)", "r2SCAN": 152.0, "HSE06": 145.0, "PBEsol": 143.0, "LDA": 158.0}, {"member": "inversion domain boundary of the type IDB* on (1 1 -2 0)", "r2SCAN": 179.0, "HSE06": 171.0, "PBEsol": 169.0, "LDA": 187.0}, {"member": "prismatic stacking fault on (1 1 -2 0), with a shift of 1/2[1 -1 0 1]", "note": "In HSE06 the DFT code warned of gap_may_close. That is a numerical caution on a cell with little or no gap, and not a finding.", "r2SCAN": 344.0, "HSE06": 331.0, "PBEsol": 312.0, "LDA": 345.0}], "agreement": {"margin": 2.0, "all methods": {"on_each_member's_sign": {"agree": 9, "disagree": 0}, "on_each_pair's_order": {"agree": 35, "disagree": 0, "too_close_to_tell": 1}}, "HSE06 against r2SCAN": {"on_each_member's_sign": {"agree": 9, "disagree": 0}, "on_each_pair's_order": {"agree": 35, "disagree": 0, "too_close_to_tell": 1}, "mean_difference": -2.21, "mean_absolute_difference_as_percent_of_the_mean_size": 4.1, "mean_absolute_difference_in_changes_between_members_as_percent_of_their_mean_size": 3.8}, "PBEsol against r2SCAN": {"on_each_member's_sign": {"agree": 9, "disagree": 0}, "on_each_pair's_order": {"agree": 35, "disagree": 0, "too_close_to_tell": 1}, "mean_difference": -15.2, "mean_absolute_difference_as_percent_of_the_mean_size": 10.7, "mean_absolute_difference_in_changes_between_members_as_percent_of_their_mean_size": 10.8}, "LDA against r2SCAN": {"on_each_member's_sign": {"agree": 9, "disagree": 0}, "on_each_pair's_order": {"agree": 35, "disagree": 0, "too_close_to_tell": 1}, "mean_difference": -9.71, "mean_absolute_difference_as_percent_of_the_mean_size": 9.2, "mean_absolute_difference_in_changes_between_members_as_percent_of_their_mean_size": 10.1}}}, {"quantity": "the narrowing of the gap in the repeated cell, in eV", "methods_and_checks": ["Repeating the fault confines an edge that it doesn't bind, which lessens a narrowing or makes it negative. A lone fault has no such part. r²SCAN relaxed a member in the DFT code, with plane waves and PAW, and any other functional is a single point on that structure, scaled to its own volume but for HSE06 and TASK. Against 12 measured falls of an exciton's energy at stacking faults, HSE06's narrowing had a median error of 23% (0.03 eV). It was within 15% for six of seven faults in 4H-SiC and 78% too large for the (4,1) fault, and 31 to 52% too small in GaN, ZnO and GaAs. Other boundaries' levels weren't checked. Cells half as long again moved five narrowings by 0.02 eV (14%) on average, and more than doubled 3C-SiC's, which is polar."], "members": [{"member": "I1 stacking fault on (0 0 0 1)", "HSE06": 0.003, "r2SCAN": 0.003, "TASK": 0.004}, {"member": "I2 stacking fault on (0 0 0 1)", "HSE06": 0.007, "r2SCAN": 0.009, "TASK": 0.011}, {"member": "I3 (T2) stacking fault on (0 0 0 1)", "HSE06": 0.006, "r2SCAN": 0.007, "TASK": 0.009}, {"member": "extrinsic stacking fault on (0 0 0 1)", "HSE06": 0.012, "r2SCAN": 0.014, "TASK": 0.017}, {"member": "inclusion of four cubically stacked layers on (0 0 0 1)", "HSE06": 0.016, "r2SCAN": 0.018, "TASK": 0.023}, {"member": "inversion domain boundary of Holt's type on (1 0 -1 0)", "note": "In HSE06 the DFT code warned of gap_may_close. That is a numerical caution on a cell with little or no gap, and not a finding.", "HSE06": 0.227, "r2SCAN": 0.143, "TASK": 0.311}, {"member": "inversion domain boundary of the type IDB* on (1 0 -1 0)", "HSE06": -0.032, "r2SCAN": -0.027, "TASK": -0.029}, {"member": "inversion domain boundary of the type IDB* on (1 1 -2 0)", "HSE06": -0.036, "r2SCAN": -0.028, "TASK": -0.036}, {"member": "prismatic stacking fault on (1 1 -2 0), with a shift of 1/2[1 -1 0 1]", "note": "In HSE06 the DFT code warned of gap_may_close. That is a numerical caution on a cell with little or no gap, and not a finding.", "HSE06": 0.023, "r2SCAN": 0.028, "TASK": 0.038}], "agreement": {"margin": 0.01, "all methods": {"on_each_member's_sign": {"agree": 6, "disagree": 0, "too_close_to_tell": 3}, "on_each_pair's_order": {"agree": 25, "disagree": 0, "too_close_to_tell": 11}}, "r2SCAN against HSE06": {"on_each_member's_sign": {"agree": 6, "disagree": 0, "too_close_to_tell": 3}, "on_each_pair's_order": {"agree": 25, "disagree": 0, "too_close_to_tell": 11}, "mean_difference": -0.00656, "mean_absolute_difference_as_percent_of_the_mean_size": 30.1, "mean_absolute_difference_in_changes_between_members_as_percent_of_their_mean_size": 31.3}, "TASK against HSE06": {"on_each_member's_sign": {"agree": 6, "disagree": 0, "too_close_to_tell": 3}, "on_each_pair's_order": {"agree": 25, "disagree": 0, "too_close_to_tell": 11}, "mean_difference": 0.0136, "mean_absolute_difference_as_percent_of_the_mean_size": 33.7, "mean_absolute_difference_in_changes_between_members_as_percent_of_their_mean_size": 31.1}}}]}